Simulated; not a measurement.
{"material": "amorphous Zn₀.₉Hf₀.₁O₁.₁ on GaN", "family": "amorphous insulators on GaN and silicon carbide", "design": {"channel": "GaN", "host": "Zn", "guest": "Hf", "share": 0.1, "nitrogen": 0}, "what": "one periodic stack of amorphous Zn₀.₉Hf₀.₁O₁.₁ and GaN(0001), with two interfaces", "formula": "Ga120Hf7Zn60H18N120O83", "method": "Quenched from the melt with the learned potential PET-MAD, and partly relaxed in r²SCAN with the channel's inner planes held. The barriers use this stack's line-up, HSE06 edges for the channel, and dielectric-dependent PBE0 edges for the vibrating glass. The channel is two mirrored halves, whose backs are capped with hydrogen and face each other across a gap.", "check_against_measurements": {"summary": "Barriers for holes were compared with 18 photoemission values from three groups, mostly of simple oxides on GaN. A change of insulator within one group's values was 0.63 eV off, against 1.03 eV for predicting no change, but among the metal oxides alone it was hardly better than predicting no change. Barriers for electrons failed the same check (1.6 eV off, no better than no change), and oxynitrides, the interface's own dipole and the other properties are unchecked.", "properties": {"barrier for holes": {"bar": "missed, with an error in a change of 0.63 eV, where 0.5 was allowed and predicting no change gives 1.03", "least_change_taken_as_resolved": "0.65 eV"}}, "failed": {"barrier for electrons": "an error in a change of 1.63 eV, against a bar of 0.50 and 1.60 for predicting no change"}}, "known_limit": "Against 12 measured cases on GaN and SiC, ten of this method's conduction edges were within about 0.8 eV, as often high as low. MgO's was about 3 eV too low, and that of an oxide of Al and Ti 1.5 eV too high. So a change in the barrier for electrons between insulators was no better than predicting none.", "caveats": ["By our own rule, a cell is partly crystallised if its cations' strongest Bragg peak is over half a perfect crystal's. Glassy ones have 0.15 to 0.4 of it, and some lie between.", "The hybrid's gaps of these glasses can miss those of real films by about 2 eV either way. Silica's is 9.9 eV against a measured 8.9 (Afanas'ev and Stesmans, 2000), and MgO's barriers on GaN are 2.3 eV for holes and 0.1 for electrons, against a measured 1.2 and 2.8 (Supardan and colleagues, 2019)."], "against_photoemission": "This very pair wasn't compared. In the check's ZnO on GaN, the barrier for holes is 0.71 eV below one group's measured value. This design may miss by another amount.", "quench_ps": 14.7, "partly_crystallised": false, "strongest_bragg_peak_of_the_cations": 0.315, "barriers_ev": {"electrons": -0.354, "holes": 0.579}, "r2scan_gap_at_one_k_point_ev": 1.998, "largest_force_left_ev_angstrom": 0.073, "structure_from_learned_potential": {"lattice_angstrom": [[9.567, 5.524, 0.0], [-9.567, 5.524, 0.0], [0.0, 0.0, 48.874]], "sites_fractional": [["Ga", 0.0004, 0.5035, 0.5739], ["Ga", 0.1673, 0.8383, 0.5753], ["Ga", 0.9971, 0.003, 0.5746], ["Ga", 0.1643, 0.3354, 0.5738], ["Ga", 0.3315, 0.6674, 0.5748], ["Ga", 0.3312, 0.1679, 0.5746], ["Ga", 0.5, 0.5021, 0.5728], ["Ga", 0.6672, 0.8345, 0.5741], ["Ga", 0.4962, 0.9997, 0.5738], ["Ga", 0.6669, 0.334, 0.574], ["Ga", 0.8312, 0.6673, 0.5733], ["Ga", 0.829, 0.1646, 0.5742], ["N", 0.1669, 0.671, 0.5615], ["N", 0.3314, 0.0022, 0.5609], ["N", 0.1647, 0.1685, 0.5611], ["N", 0.331, 0.5013, 0.5609], ["N", 0.499, 0.833, 0.5615], ["N", 0.499, 0.3335, 0.5614], ["N", 0.6666, 0.6692, 0.5602], ["N", 0.8315, 0.0005, 0.5607], ["N", 0.6638, 0.1656, 0.5609], ["N", 0.8335, 0.5017, 0.5606], ["N", 0.9996, 0.8363, 0.5619], ["N", 0.9964, 0.3339, 0.5614], ["Ga", 0.1669, 0.6675, 0.5213], ["Ga", 0.3329, 0.0002, 0.5211], ["Ga", 0.1664, 0.1668, 0.5212], ["Ga", 0.3328, 0.5003, 0.521], ["Ga", 0.5, 0.8331, 0.5213], ["Ga", 0.4998, 0.3329, 0.5212], ["Ga", 0.6669, 0.6674, 0.5207], ["Ga", 0.8332, 1.0, 0.521], ["Ga", 0.6664, 0.1664, 0.521], ["Ga", 0.8334, 0.5001, 0.5209], ["Ga", 0.0004, 0.834, 0.5214], ["Ga", 0.9994, 0.3333, 0.5212], ["N", 0.0, 0.5, 0.5078], ["N", 0.1667, 0.8333, 0.5078], ["N", 0.0, 0.0, 0.5078], ["N", 0.1667, 0.3333, 0.5078], ["N", 0.3333, 0.6667, 0.5078], ["N", 0.3333, 0.1667, 0.5078], ["N", 0.5, 0.5, 0.5078], ["N", 0.6667, 0.8333, 0.5078], ["N", 0.5, 0.0, 0.5078], ["N", 0.6667, 0.3333, 0.5078], ["N", 0.8333, 0.6667, 0.5078], ["N", 0.8333, 0.1667, 0.5078], ["Ga", 0.0, 0.5, 0.4678], ["Ga", 0.1667, 0.8333, 0.4678], ["Ga", 0.0, 0.0, 0.4678], ["Ga", 0.1667, 0.3333, 0.4678], ["Ga", 0.3333, 0.6667, 0.4678], ["Ga", 0.3333, 0.1667, 0.4678], ["Ga", 0.5, 0.5, 0.4678], ["Ga", 0.6667, 0.8333, 0.4678], ["Ga", 0.5, 0.0, 0.4678], ["Ga", 0.6667, 0.3333, 0.4678], ["Ga", 0.8333, 0.6667, 0.4678], ["Ga", 0.8333, 0.1667, 0.4678], ["N", 0.1667, 0.6667, 0.4547], ["N", 0.3333, 1.0, 0.4547], ["N", 0.1667, 0.1667, 0.4547], ["N", 0.3333, 0.5, 0.4547], ["N", 0.5, 0.8333, 0.4547], ["N", 0.5, 0.3333, 0.4547], ["N", 0.6667, 0.6667, 0.4547], ["N", 0.8333, 1.0, 0.4547], ["N", 0.6667, 0.1667, 0.4547], ["N", 0.8333, 0.5, 0.4547], ["N", 0.0, 0.8333, 0.4547], ["N", 1.0, 0.3333, 0.4547], ["Ga", 0.1667, 0.6667, 0.4147], ["Ga", 0.3333, 1.0, 0.4147], ["Ga", 0.1667, 0.1667, 0.4147], ["Ga", 0.3333, 0.5, 0.4147], ["Ga", 0.5, 0.8333, 0.4147], ["Ga", 0.5, 0.3333, 0.4147], ["Ga", 0.6667, 0.6667, 0.4147], ["Ga", 0.8333, 1.0, 0.4147], ["Ga", 0.6667, 0.1667, 0.4147], ["Ga", 0.8333, 0.5, 0.4147], ["Ga", 0.0, 0.8333, 0.4147], ["Ga", 1.0, 0.3333, 0.4147], ["N", 0.0, 0.5, 0.4016], ["N", 0.1667, 0.8333, 0.4016], ["N", 0.0, 0.0, 0.4016], ["N", 0.1667, 0.3333, 0.4016], ["N", 0.3333, 0.6667, 0.4016], ["N", 0.3333, 0.1667, 0.4016], ["N", 0.5, 0.5, 0.4016], ["N", 0.6667, 0.8333, 0.4016], ["N", 0.5, 0.0, 0.4016], ["N", 0.6667, 0.3333, 0.4016], ["N", 0.8333, 0.6667, 0.4016], ["N", 0.8333, 0.1667, 0.4016], ["Ga", 0.0, 0.5, 0.3615], ["Ga", 0.1667, 0.8333, 0.3615], ["Ga", 0.0, 0.0, 0.3615], ["Ga", 0.1667, 0.3333, 0.3615], ["Ga", 0.3333, 0.6667, 0.3615], ["Ga", 0.3333, 0.1667, 0.3615], ["Ga", 0.5, 0.5, 0.3615], ["Ga", 0.6667, 0.8333, 0.3615], ["Ga", 0.5, 0.0, 0.3615], ["Ga", 0.6667, 0.3333, 0.3615], ["Ga", 0.8333, 0.6667, 0.3615], ["Ga", 0.8333, 0.1667, 0.3615], ["N", 0.1667, 0.6667, 0.3484], ["N", 0.3333, 1.0, 0.3484], ["N", 0.1667, 0.1667, 0.3484], ["N", 0.3333, 0.5, 0.3484], ["N", 0.5, 0.8333, 0.3484], ["N", 0.5, 0.3333, 0.3484], ["N", 0.6667, 0.6667, 0.3484], ["N", 0.8333, 1.0, 0.3484], ["N", 0.6667, 0.1667, 0.3484], ["N", 0.8333, 0.5, 0.3484], ["N", 0.0, 0.8333, 0.3484], ["N", 1.0, 0.3333, 0.3484], ["H", 0.3333, 1.0, 0.3275], ["H", 0.1667, 0.1667, 0.3275], ["H", 0.3333, 0.5, 0.3275], ["H", 0.5, 0.8333, 0.3275], ["H", 0.6667, 0.6667, 0.3275], ["H", 0.6667, 0.1667, 0.3275], ["H", 0.8333, 0.5, 0.3275], ["H", 0.0, 0.8333, 0.3275], ["H", 1.0, 0.3333, 0.3275], ["Ga", 0.0003, 0.499, 0.0008], ["Ga", 0.1676, 0.8341, 0.0013], ["Ga", 0.0015, 0.0006, 0.9994], ["Ga", 0.1679, 0.3359, 0.9999], ["Ga", 0.334, 0.6715, 0.0004], ["Ga", 0.3317, 0.1694, 0.0009], ["Ga", 0.5031, 0.5057, 0.9995], ["Ga", 0.6678, 0.8337, 0.0012], ["Ga", 0.4981, 0.0041, 0.9997], ["Ga", 0.6663, 0.3349, 0.999], ["Ga", 0.8346, 0.6669, 0.9989], ["Ga", 0.8329, 0.1661, 0.9995], ["N", 0.1656, 0.6662, 0.0138], ["N", 0.3331, 0.0027, 0.0137], ["N", 0.1639, 0.1677, 0.0133], ["N", 0.3347, 0.503, 0.0127], ["N", 0.5018, 0.8381, 0.0131], ["N", 0.5012, 0.3369, 0.0126], ["N", 0.6702, 0.6681, 0.0132], ["N", 0.8357, 0.0021, 0.0127], ["N", 0.6683, 0.1692, 0.0125], ["N", 0.8331, 0.5008, 0.0126], ["N", 0.9986, 0.8338, 0.0128], ["N", 0.999, 0.3315, 0.0129], ["Ga", 0.1666, 0.6665, 0.0534], ["Ga", 0.3337, 0.0004, 0.0533], ["Ga", 0.166, 0.1666, 0.0531], ["Ga", 0.3337, 0.5003, 0.0528], ["Ga", 0.5002, 0.8342, 0.053], ["Ga", 0.5006, 0.3341, 0.0528], ["Ga", 0.6674, 0.6665, 0.0531], ["Ga", 0.8342, 0.0007, 0.0529], ["Ga", 0.6671, 0.1672, 0.0527], ["Ga", 0.8331, 0.5002, 0.0528], ["Ga", 0.9994, 0.8333, 0.0529], ["Ga", 0.9999, 0.3328, 0.053], ["N", 0.0, 0.5, 0.0662], ["N", 0.1667, 0.8333, 0.0662], ["N", 0.0, 0.0, 0.0662], ["N", 0.1667, 0.3333, 0.0662], ["N", 0.3333, 0.6667, 0.0662], ["N", 0.3333, 0.1667, 0.0662], ["N", 0.5, 0.5, 0.0662], ["N", 0.6667, 0.8333, 0.0662], ["N", 0.5, 0.0, 0.0662], ["N", 0.6667, 0.3333, 0.0662], ["N", 0.8333, 0.6667, 0.0662], ["N", 0.8333, 0.1667, 0.0662], ["Ga", 0.0, 0.5, 0.1063], ["Ga", 0.1667, 0.8333, 0.1063], ["Ga", 0.0, 0.0, 0.1063], ["Ga", 0.1667, 0.3333, 0.1063], ["Ga", 0.3333, 0.6667, 0.1063], ["Ga", 0.3333, 0.1667, 0.1063], ["Ga", 0.5, 0.5, 0.1063], ["Ga", 0.6667, 0.8333, 0.1063], ["Ga", 0.5, 0.0, 0.1063], ["Ga", 0.6667, 0.3333, 0.1063], ["Ga", 0.8333, 0.6667, 0.1063], ["Ga", 0.8333, 0.1667, 0.1063], ["N", 0.1667, 0.6667, 0.1194], ["N", 0.3333, 1.0, 0.1194], ["N", 0.1667, 0.1667, 0.1194], ["N", 0.3333, 0.5, 0.1194], ["N", 0.5, 0.8333, 0.1194], ["N", 0.5, 0.3333, 0.1194], ["N", 0.6667, 0.6667, 0.1194], ["N", 0.8333, 1.0, 0.1194], ["N", 0.6667, 0.1667, 0.1194], ["N", 0.8333, 0.5, 0.1194], ["N", 0.0, 0.8333, 0.1194], ["N", 1.0, 0.3333, 0.1194], ["Ga", 0.1667, 0.6667, 0.1594], ["Ga", 0.3333, 1.0, 0.1594], ["Ga", 0.1667, 0.1667, 0.1594], ["Ga", 0.3333, 0.5, 0.1594], ["Ga", 0.5, 0.8333, 0.1594], ["Ga", 0.5, 0.3333, 0.1594], ["Ga", 0.6667, 0.6667, 0.1594], ["Ga", 0.8333, 1.0, 0.1594], ["Ga", 0.6667, 0.1667, 0.1594], ["Ga", 0.8333, 0.5, 0.1594], ["Ga", 0.0, 0.8333, 0.1594], ["Ga", 1.0, 0.3333, 0.1594], ["N", 0.0, 0.5, 0.1725], ["N", 0.1667, 0.8333, 0.1725], ["N", 0.0, 0.0, 0.1725], ["N", 0.1667, 0.3333, 0.1725], ["N", 0.3333, 0.6667, 0.1725], ["N", 0.3333, 0.1667, 0.1725], ["N", 0.5, 0.5, 0.1725], ["N", 0.6667, 0.8333, 0.1725], ["N", 0.5, 0.0, 0.1725], ["N", 0.6667, 0.3333, 0.1725], ["N", 0.8333, 0.6667, 0.1725], ["N", 0.8333, 0.1667, 0.1725], ["Ga", 0.0, 0.5, 0.2126], ["Ga", 0.1667, 0.8333, 0.2126], ["Ga", 0.0, 0.0, 0.2126], ["Ga", 0.1667, 0.3333, 0.2126], ["Ga", 0.3333, 0.6667, 0.2126], ["Ga", 0.3333, 0.1667, 0.2126], ["Ga", 0.5, 0.5, 0.2126], ["Ga", 0.6667, 0.8333, 0.2126], ["Ga", 0.5, 0.0, 0.2126], ["Ga", 0.6667, 0.3333, 0.2126], ["Ga", 0.8333, 0.6667, 0.2126], ["Ga", 0.8333, 0.1667, 0.2126], ["N", 0.1667, 0.6667, 0.2257], ["N", 0.3333, 1.0, 0.2257], ["N", 0.1667, 0.1667, 0.2257], ["N", 0.3333, 0.5, 0.2257], ["N", 0.5, 0.8333, 0.2257], ["N", 0.5, 0.3333, 0.2257], ["N", 0.6667, 0.6667, 0.2257], ["N", 0.8333, 1.0, 0.2257], ["N", 0.6667, 0.1667, 0.2257], ["N", 0.8333, 0.5, 0.2257], ["N", 0.0, 0.8333, 0.2257], ["N", 1.0, 0.3333, 0.2257], ["H", 0.3333, 1.0, 0.2465], ["H", 0.1667, 0.1667, 0.2465], ["H", 0.3333, 0.5, 0.2465], ["H", 0.5, 0.8333, 0.2465], ["H", 0.6667, 0.6667, 0.2465], ["H", 0.6667, 0.1667, 0.2465], ["H", 0.8333, 0.5, 0.2465], ["H", 0.0, 0.8333, 0.2465], ["H", 1.0, 0.3333, 0.2465], ["O", 0.9307, 0.121, 0.8049], ["O", 0.4962, 0.1468, 0.6606], ["Zn", 0.3998, 0.7209, 0.6842], ["Zn", 0.4376, 0.4153, 0.8305], ["Zn", 0.5863, 0.0657, 0.6859], ["O", 0.3085, 0.1553, 0.6123], ["O", 0.0474, 0.7426, 0.7933], ["Hf", 0.9767, 0.5544, 0.7753], ["O", 0.8033, 0.7832, 0.7785], ["Zn", 0.5696, 0.9332, 0.7842], ["Zn", 0.7854, 0.0812, 0.8318], ["O", 0.5101, 0.7566, 0.8649], ["Zn", 0.522, 0.5614, 0.7198], ["O", 0.8197, 0.6569, 0.6112], ["Zn", 0.0129, 0.6647, 0.9467], ["O", 0.8406, 0.6648, 0.9597], ["O", 0.3211, 0.5029, 0.9183], ["O", 0.7843, 0.7248, 0.843], ["O", 0.0309, 0.8352, 0.715], ["Zn", 0.6579, 0.4924, 0.9402], ["O", 0.7696, 0.2047, 0.7051], ["Hf", 0.5045, 0.1613, 0.8324], ["Zn", 0.6515, 0.8776, 0.8912], ["Zn", 0.9356, 0.178, 0.6955], ["O", 0.1648, 0.8327, 0.9639], ["O", 0.5212, 0.8488, 0.921], ["Zn", 0.6471, 0.1612, 0.6305], ["O", 0.1414, 0.6594, 0.92], ["Zn", 0.8922, 0.3951, 0.6938], ["O", 0.7923, 0.5006, 0.8003], ["O", 0.9957, 0.1834, 0.6548], ["O", 0.0423, 0.1918, 0.9055], ["O", 0.4473, 0.005, 0.8003], ["Zn", 0.4813, 0.2858, 0.7303], ["O", 0.0081, 0.4451, 0.808], ["Zn", 0.0279, 0.2989, 0.789], ["O", 0.5839, 0.3182, 0.8604], ["Zn", 0.1706, 0.6853, 0.6325], ["O", 0.1268, 0.0083, 0.6606], ["O", 0.1674, 0.3392, 0.9616], ["O", 0.5067, 0.5244, 0.6099], ["Zn", 0.8468, 0.7261, 0.88], ["O", 0.9842, 0.6683, 0.6565], ["Hf", 0.8317, 0.5005, 0.6357], ["Zn", 0.8526, 0.729, 0.7397], ["O", 0.2226, 0.4023, 0.7734], ["O", 0.8371, 0.983, 0.6914], ["Zn", 0.1251, 0.5597, 0.8376], ["O", 0.4843, 0.9923, 0.6116], ["O", 0.8006, 0.8489, 0.9065], ["Zn", 0.2788, 0.3663, 0.6928], ["O", 0.2684, 0.7645, 0.6673], ["O", 0.1709, 0.8482, 0.6137], ["Zn", 0.9809, 0.3255, 0.629], ["O", 0.5145, 0.5268, 0.9616], ["O", 0.342, 0.5663, 0.7134], ["Zn", 0.8304, 0.332, 0.9461], ["Zn", 0.964, 0.0046, 0.8869], ["Zn", 0.334, 0.8424, 0.9375], ["O", 0.6873, 0.7288, 0.7267], ["Zn", 0.7621, 0.4207, 0.8808], ["O", 0.3348, 0.6853, 0.963], ["O", 0.3747, 0.4164, 0.867], ["O", 0.8297, 0.1574, 0.9596], ["Zn", 0.8357, 0.9679, 0.7815], ["Zn", 0.3402, 0.5023, 0.6294], ["O", 0.3035, 0.1553, 0.7504], ["O", 0.8606, 0.3525, 0.9064], ["Zn", 0.1825, 0.5236, 0.943], ["O", 0.1609, 0.3392, 0.6121], ["O", 0.4614, 0.3806, 0.7011], ["Hf", 0.8208, 0.0005, 0.6421], ["O", 0.1091, 0.293, 0.7126], ["Zn", 0.3421, 0.0163, 0.6335], ["Zn", 0.4408, 0.8541, 0.8403], ["Zn", 0.0436, 0.5394, 0.891], ["O", 0.6899, 0.3356, 0.6111], ["Zn", 0.4691, 0.1656, 0.9414], ["Zn", 0.6228, 0.7357, 0.8344], ["Zn", 0.3876, 0.7989, 0.7392], ["Zn", 0.8778, 0.2097, 0.891], ["O", 0.7232, 0.5504, 0.901], ["O", 0.0589, 0.539, 0.7078], ["Hf", 0.1486, 0.4668, 0.7349], ["O", 0.8301, 0.824, 0.6529], ["O", 0.0063, 0.5105, 0.6123], ["Zn", 0.2027, 0.3474, 0.8893], ["Zn", 0.2479, 0.8202, 0.7905], ["Zn", 0.5972, 0.6611, 0.7733], ["Zn", 0.6746, 0.4364, 0.7685], ["Zn", 0.2415, 0.9515, 0.8826], ["Zn", 0.177, 0.9976, 0.9461], ["O", 0.6669, 0.5002, 0.6554], ["Zn", 0.646, 0.9856, 0.948], ["O", 0.1794, 0.6247, 0.7613], ["O", 0.0487, 0.894, 0.8811], ["O", 0.1686, 0.4917, 0.8705], ["O", 0.4988, 0.0194, 0.9618], ["O", 0.3275, 0.6667, 0.6133], ["Zn", 0.8286, 0.8263, 0.9442], ["O", 0.4184, 0.2586, 0.8093], ["O", 0.8542, 0.3553, 0.6561], ["Zn", 0.4958, 0.3229, 0.6644], ["O", 0.4959, 0.6689, 0.6564], ["O", 0.6743, 0.8374, 0.6127], ["O", 0.3045, 0.9058, 0.7521], ["O", 0.317, 0.343, 0.6556], ["O", 0.9349, 0.5278, 0.8586], ["Zn", 0.3705, 0.5978, 0.882], ["Zn", 0.5187, 0.4062, 0.8872], ["O", 0.8482, 0.5564, 0.7464], ["Hf", 0.6517, 0.6567, 0.637], ["O", 0.701, 0.2018, 0.8285], ["Zn", 0.7615, 0.2066, 0.7454], ["Zn", 0.3469, 0.3596, 0.9441], ["O", 0.0036, 0.9979, 0.9599], ["Zn", 0.339, 0.3155, 0.7756], ["O", 0.4777, 0.3263, 0.9224], ["O", 0.9528, 0.3591, 0.7554], ["Zn", 0.185, 0.9688, 0.7358], ["O", 0.8114, 0.0478, 0.8707], ["O", 0.6045, 0.2447, 0.7522], ["Zn", 0.3302, 0.5972, 0.7919], ["O", 0.3108, 0.9959, 0.9195], ["Zn", 0.0048, 0.835, 0.6337], ["O", 0.6459, 0.9977, 0.6538], ["Zn", 0.4911, 0.6802, 0.9436], ["Zn", 0.4977, 0.8346, 0.63], ["O", 0.2851, 0.709, 0.8185], ["Zn", 0.9643, 0.9119, 0.6866], ["O", 0.9982, 0.4886, 0.9628], ["O", 0.9906, 0.0139, 0.6127], ["O", 0.3872, 0.9921, 0.8557], ["O", 0.7233, 0.0181, 0.7563], ["Zn", 0.4312, 0.0946, 0.768], ["Zn", 0.8718, 0.7119, 0.8106], ["Hf", 0.1639, 0.1679, 0.6361], ["O", 0.3176, 0.1745, 0.9637], ["O", 0.4745, 0.7447, 0.7674], ["O", 0.5189, 0.4627, 0.7576], ["O", 0.4901, 0.5809, 0.8099], ["Zn", 0.8295, 0.3989, 0.8283], ["O", 0.5126, 0.8892, 0.708], ["O", 0.6749, 0.8349, 0.9634], ["Zn", 0.0107, 0.1706, 0.9457], ["Zn", 0.6912, 0.9041, 0.7204], ["Zn", 0.1001, 0.7161, 0.6897], ["O", 0.8215, 0.1524, 0.6122], ["O", 0.6251, 0.9039, 0.8198], ["O", 0.6688, 0.3359, 0.9607]]}, "structure_after_r2scan": {"lattice_angstrom": [[9.567, 5.524, 0.0], [-9.567, 5.524, 0.0], [0.0, 0.0, 48.874]], "sites_fractional": [["Ga", 0.0, 0.5006, 0.5741], ["Ga", 0.1671, 0.8355, 0.5754], ["Ga", 0.9969, 0.0005, 0.5746], ["Ga", 0.164, 0.3328, 0.574], ["Ga", 0.3314, 0.6647, 0.5748], ["Ga", 0.331, 0.1653, 0.5745], ["Ga", 0.4999, 0.4997, 0.5728], ["Ga", 0.6673, 0.8318, 0.5742], ["Ga", 0.4963, 0.9971, 0.5738], ["Ga", 0.667, 0.3313, 0.574], ["Ga", 0.831, 0.664, 0.5733], ["Ga", 0.8286, 0.1617, 0.5744], ["N", 0.1666, 0.6684, 0.5616], ["N", 0.3313, 0.9997, 0.561], ["N", 0.1647, 0.1664, 0.5612], ["N", 0.3307, 0.4987, 0.5609], ["N", 0.4991, 0.8306, 0.5615], ["N", 0.4991, 0.3312, 0.5615], ["N", 0.6669, 0.6669, 0.5603], ["N", 0.8313, 0.9982, 0.5607], ["N", 0.6638, 0.1632, 0.5609], ["N", 0.8334, 0.4989, 0.5606], ["N", 0.9995, 0.8338, 0.562], ["N", 0.9962, 0.3313, 0.5615], ["Ga", 0.1669, 0.6674, 0.5214], ["Ga", 0.3329, 1.0, 0.5212], ["Ga", 0.1665, 0.1667, 0.5213], ["Ga", 0.3327, 0.5, 0.521], ["Ga", 0.5, 0.8329, 0.5213], ["Ga", 0.4999, 0.3327, 0.5213], ["Ga", 0.667, 0.6673, 0.5207], ["Ga", 0.8332, 0.9999, 0.521], ["Ga", 0.6664, 0.1662, 0.5211], ["Ga", 0.8335, 0.4999, 0.5209], ["Ga", 0.0004, 0.8338, 0.5216], ["Ga", 0.9993, 0.333, 0.5213], ["N", 0.0, 0.5, 0.5078], ["N", 0.1667, 0.8333, 0.5078], ["N", 0.0, 0.0, 0.5078], ["N", 0.1667, 0.3333, 0.5078], ["N", 0.3333, 0.6667, 0.5078], ["N", 0.3333, 0.1667, 0.5078], ["N", 0.5, 0.5, 0.5078], ["N", 0.6667, 0.8333, 0.5078], ["N", 0.5, 0.0, 0.5078], ["N", 0.6667, 0.3333, 0.5078], ["N", 0.8333, 0.6667, 0.5078], ["N", 0.8333, 0.1667, 0.5078], ["Ga", 0.0, 0.5, 0.4678], ["Ga", 0.1667, 0.8333, 0.4678], ["Ga", 0.0, 0.0, 0.4678], ["Ga", 0.1667, 0.3333, 0.4678], ["Ga", 0.3333, 0.6667, 0.4678], ["Ga", 0.3333, 0.1667, 0.4678], ["Ga", 0.5, 0.5, 0.4678], ["Ga", 0.6667, 0.8333, 0.4678], ["Ga", 0.5, 0.0, 0.4678], ["Ga", 0.6667, 0.3333, 0.4678], ["Ga", 0.8333, 0.6667, 0.4678], ["Ga", 0.8333, 0.1667, 0.4678], ["N", 0.1667, 0.6667, 0.4547], ["N", 0.3333, 1.0, 0.4547], ["N", 0.1667, 0.1667, 0.4547], ["N", 0.3333, 0.5, 0.4547], ["N", 0.5, 0.8333, 0.4547], ["N", 0.5, 0.3333, 0.4547], ["N", 0.6667, 0.6667, 0.4547], ["N", 0.8333, 1.0, 0.4547], ["N", 0.6667, 0.1667, 0.4547], ["N", 0.8333, 0.5, 0.4547], ["N", 0.0, 0.8333, 0.4547], ["N", 1.0, 0.3333, 0.4547], ["Ga", 0.1667, 0.6667, 0.4147], ["Ga", 0.3333, 1.0, 0.4147], ["Ga", 0.1667, 0.1667, 0.4147], ["Ga", 0.3333, 0.5, 0.4147], ["Ga", 0.5, 0.8333, 0.4147], ["Ga", 0.5, 0.3333, 0.4147], ["Ga", 0.6667, 0.6667, 0.4147], ["Ga", 0.8333, 1.0, 0.4147], ["Ga", 0.6667, 0.1667, 0.4147], ["Ga", 0.8333, 0.5, 0.4147], ["Ga", 0.0, 0.8333, 0.4147], ["Ga", 1.0, 0.3333, 0.4147], ["N", 0.0, 0.5, 0.4016], ["N", 0.1667, 0.8333, 0.4016], ["N", 0.0, 0.0, 0.4016], ["N", 0.1667, 0.3333, 0.4016], ["N", 0.3333, 0.6667, 0.4016], ["N", 0.3333, 0.1667, 0.4016], ["N", 0.5, 0.5, 0.4016], ["N", 0.6667, 0.8333, 0.4016], ["N", 0.5, 0.0, 0.4016], ["N", 0.6667, 0.3333, 0.4016], ["N", 0.8333, 0.6667, 0.4016], ["N", 0.8333, 0.1667, 0.4016], ["Ga", 0.0, 0.5, 0.3615], ["Ga", 0.1667, 0.8333, 0.3615], ["Ga", 0.0, 0.0, 0.3615], ["Ga", 0.1667, 0.3333, 0.3615], ["Ga", 0.3333, 0.6667, 0.3615], ["Ga", 0.3333, 0.1667, 0.3615], ["Ga", 0.5, 0.5, 0.3615], ["Ga", 0.6667, 0.8333, 0.3615], ["Ga", 0.5, 0.0, 0.3615], ["Ga", 0.6667, 0.3333, 0.3615], ["Ga", 0.8333, 0.6667, 0.3615], ["Ga", 0.8333, 0.1667, 0.3615], ["N", 0.1667, 0.6667, 0.3484], ["N", 0.3333, 1.0, 0.3484], ["N", 0.1667, 0.1667, 0.3484], ["N", 0.3333, 0.5, 0.3484], ["N", 0.5, 0.8333, 0.3484], ["N", 0.5, 0.3333, 0.3484], ["N", 0.6667, 0.6667, 0.3484], ["N", 0.8333, 1.0, 0.3484], ["N", 0.6667, 0.1667, 0.3484], ["N", 0.8333, 0.5, 0.3484], ["N", 0.0, 0.8333, 0.3484], ["N", 1.0, 0.3333, 0.3484], ["H", 0.3333, 1.0, 0.3275], ["H", 0.1667, 0.1667, 0.3275], ["H", 0.3333, 0.5, 0.3275], ["H", 0.5, 0.8333, 0.3275], ["H", 0.6667, 0.6667, 0.3275], ["H", 0.6667, 0.1667, 0.3275], ["H", 0.8333, 0.5, 0.3275], ["H", 0.0, 0.8333, 0.3275], ["H", 1.0, 0.3333, 0.3275], ["Ga", 0.0016, 0.4984, 0.0007], ["Ga", 0.1686, 0.8335, 0.0011], ["Ga", 0.0027, 0.9998, 0.9994], ["Ga", 0.1692, 0.3356, 0.9998], ["Ga", 0.3352, 0.6711, 0.0002], ["Ga", 0.3328, 0.1689, 0.0007], ["Ga", 0.5046, 0.5052, 0.9994], ["Ga", 0.669, 0.8329, 0.0011], ["Ga", 0.4995, 0.0037, 0.9996], ["Ga", 0.6679, 0.3341, 0.9989], ["Ga", 0.8358, 0.6659, 0.9988], ["Ga", 0.8341, 0.1652, 0.9993], ["N", 0.1669, 0.6658, 0.0136], ["N", 0.3342, 0.0023, 0.0135], ["N", 0.1652, 0.1675, 0.0133], ["N", 0.3361, 0.5028, 0.0126], ["N", 0.5029, 0.8376, 0.013], ["N", 0.5025, 0.3364, 0.0125], ["N", 0.6715, 0.6676, 0.0132], ["N", 0.8369, 0.0015, 0.0127], ["N", 0.6696, 0.1686, 0.0125], ["N", 0.8346, 0.5002, 0.0126], ["N", 0.9998, 0.8332, 0.0128], ["N", 0.0002, 0.3309, 0.0129], ["Ga", 0.1667, 0.6665, 0.0533], ["Ga", 0.3337, 0.0004, 0.0532], ["Ga", 0.1661, 0.1667, 0.053], ["Ga", 0.3338, 0.5004, 0.0527], ["Ga", 0.5002, 0.8342, 0.0529], ["Ga", 0.5007, 0.3341, 0.0527], ["Ga", 0.6675, 0.6665, 0.053], ["Ga", 0.8343, 0.0007, 0.0529], ["Ga", 0.6672, 0.1671, 0.0527], ["Ga", 0.8332, 0.5002, 0.0527], ["Ga", 0.9994, 0.8332, 0.0529], ["Ga", 0.9999, 0.3327, 0.0529], ["N", 0.0, 0.5, 0.0662], ["N", 0.1667, 0.8333, 0.0662], ["N", 0.0, 0.0, 0.0662], ["N", 0.1667, 0.3333, 0.0662], ["N", 0.3333, 0.6667, 0.0662], ["N", 0.3333, 0.1667, 0.0662], ["N", 0.5, 0.5, 0.0662], ["N", 0.6667, 0.8333, 0.0662], ["N", 0.5, 0.0, 0.0662], ["N", 0.6667, 0.3333, 0.0662], ["N", 0.8333, 0.6667, 0.0662], ["N", 0.8333, 0.1667, 0.0662], ["Ga", 0.0, 0.5, 0.1063], ["Ga", 0.1667, 0.8333, 0.1063], ["Ga", 0.0, 0.0, 0.1063], ["Ga", 0.1667, 0.3333, 0.1063], ["Ga", 0.3333, 0.6667, 0.1063], ["Ga", 0.3333, 0.1667, 0.1063], ["Ga", 0.5, 0.5, 0.1063], ["Ga", 0.6667, 0.8333, 0.1063], ["Ga", 0.5, 0.0, 0.1063], ["Ga", 0.6667, 0.3333, 0.1063], ["Ga", 0.8333, 0.6667, 0.1063], ["Ga", 0.8333, 0.1667, 0.1063], ["N", 0.1667, 0.6667, 0.1194], ["N", 0.3333, 1.0, 0.1194], ["N", 0.1667, 0.1667, 0.1194], ["N", 0.3333, 0.5, 0.1194], ["N", 0.5, 0.8333, 0.1194], ["N", 0.5, 0.3333, 0.1194], ["N", 0.6667, 0.6667, 0.1194], ["N", 0.8333, 1.0, 0.1194], ["N", 0.6667, 0.1667, 0.1194], ["N", 0.8333, 0.5, 0.1194], ["N", 0.0, 0.8333, 0.1194], ["N", 1.0, 0.3333, 0.1194], ["Ga", 0.1667, 0.6667, 0.1594], ["Ga", 0.3333, 1.0, 0.1594], ["Ga", 0.1667, 0.1667, 0.1594], ["Ga", 0.3333, 0.5, 0.1594], ["Ga", 0.5, 0.8333, 0.1594], ["Ga", 0.5, 0.3333, 0.1594], ["Ga", 0.6667, 0.6667, 0.1594], ["Ga", 0.8333, 1.0, 0.1594], ["Ga", 0.6667, 0.1667, 0.1594], ["Ga", 0.8333, 0.5, 0.1594], ["Ga", 0.0, 0.8333, 0.1594], ["Ga", 1.0, 0.3333, 0.1594], ["N", 0.0, 0.5, 0.1725], ["N", 0.1667, 0.8333, 0.1725], ["N", 0.0, 0.0, 0.1725], ["N", 0.1667, 0.3333, 0.1725], ["N", 0.3333, 0.6667, 0.1725], ["N", 0.3333, 0.1667, 0.1725], ["N", 0.5, 0.5, 0.1725], ["N", 0.6667, 0.8333, 0.1725], ["N", 0.5, 0.0, 0.1725], ["N", 0.6667, 0.3333, 0.1725], ["N", 0.8333, 0.6667, 0.1725], ["N", 0.8333, 0.1667, 0.1725], ["Ga", 0.0, 0.5, 0.2126], ["Ga", 0.1667, 0.8333, 0.2126], ["Ga", 0.0, 0.0, 0.2126], ["Ga", 0.1667, 0.3333, 0.2126], ["Ga", 0.3333, 0.6667, 0.2126], ["Ga", 0.3333, 0.1667, 0.2126], ["Ga", 0.5, 0.5, 0.2126], ["Ga", 0.6667, 0.8333, 0.2126], ["Ga", 0.5, 0.0, 0.2126], ["Ga", 0.6667, 0.3333, 0.2126], ["Ga", 0.8333, 0.6667, 0.2126], ["Ga", 0.8333, 0.1667, 0.2126], ["N", 0.1667, 0.6667, 0.2257], ["N", 0.3333, 1.0, 0.2257], ["N", 0.1667, 0.1667, 0.2257], ["N", 0.3333, 0.5, 0.2257], ["N", 0.5, 0.8333, 0.2257], ["N", 0.5, 0.3333, 0.2257], ["N", 0.6667, 0.6667, 0.2257], ["N", 0.8333, 1.0, 0.2257], ["N", 0.6667, 0.1667, 0.2257], ["N", 0.8333, 0.5, 0.2257], ["N", 0.0, 0.8333, 0.2257], ["N", 1.0, 0.3333, 0.2257], ["H", 0.3333, 1.0, 0.2465], ["H", 0.1667, 0.1667, 0.2465], ["H", 0.3333, 0.5, 0.2465], ["H", 0.5, 0.8333, 0.2465], ["H", 0.6667, 0.6667, 0.2465], ["H", 0.6667, 0.1667, 0.2465], ["H", 0.8333, 0.5, 0.2465], ["H", 0.0, 0.8333, 0.2465], ["H", 1.0, 0.3333, 0.2465], ["O", 0.939, 0.1113, 0.8053], ["O", 0.4966, 0.1366, 0.6608], ["Zn", 0.3986, 0.7064, 0.6847], ["Zn", 0.4457, 0.4055, 0.8304], ["Zn", 0.585, 0.0513, 0.6864], ["O", 0.3068, 0.149, 0.6122], ["O", 0.0543, 0.7318, 0.7934], ["Hf", 0.9841, 0.5451, 0.7748], ["O", 0.8103, 0.7728, 0.7784], ["Zn", 0.5754, 0.9219, 0.784], ["Zn", 0.7924, 0.0725, 0.8318], ["O", 0.5184, 0.7486, 0.8647], ["Zn", 0.5227, 0.5453, 0.72], ["O", 0.8197, 0.6488, 0.6111], ["Zn", 0.0153, 0.6623, 0.9464], ["O", 0.8427, 0.6621, 0.9597], ["O", 0.3266, 0.5009, 0.9182], ["O", 0.7933, 0.7176, 0.843], ["O", 0.0345, 0.8254, 0.7153], ["Zn", 0.6618, 0.49, 0.9399], ["O", 0.7687, 0.1904, 0.7054], ["Hf", 0.5088, 0.1504, 0.8329], ["Zn", 0.6567, 0.8719, 0.8911], ["Zn", 0.9362, 0.1662, 0.696], ["O", 0.1663, 0.8305, 0.9637], ["O", 0.5258, 0.8481, 0.9206], ["Zn", 0.6481, 0.1557, 0.631], ["O", 0.1438, 0.6565, 0.9196], ["Zn", 0.8868, 0.381, 0.6944], ["O", 0.7987, 0.4904, 0.7998], ["O", 0.9941, 0.1765, 0.6551], ["O", 0.049, 0.1855, 0.9057], ["O", 0.4536, 0.9934, 0.8011], ["Zn", 0.4856, 0.2712, 0.7303], ["O", 0.0145, 0.4361, 0.8076], ["Zn", 0.0334, 0.2882, 0.7889], ["O", 0.59, 0.3109, 0.8603], ["Zn", 0.1702, 0.6775, 0.6326], ["O", 0.1265, 0.0024, 0.6606], ["O", 0.1703, 0.3393, 0.9615], ["O", 0.5065, 0.5195, 0.6098], ["Zn", 0.853, 0.7193, 0.8803], ["O", 0.9837, 0.6618, 0.6569], ["Hf", 0.8309, 0.4936, 0.6362], ["Zn", 0.8565, 0.7177, 0.7396], ["O", 0.2285, 0.3927, 0.7735], ["O", 0.8377, 0.9703, 0.6918], ["Zn", 0.129, 0.5498, 0.8375], ["O", 0.4861, 0.9882, 0.6116], ["O", 0.8039, 0.841, 0.9065], ["Zn", 0.2801, 0.3493, 0.6934], ["O", 0.2667, 0.7488, 0.6676], ["O", 0.1712, 0.8422, 0.6139], ["Zn", 0.98, 0.3195, 0.6294], ["O", 0.5177, 0.5251, 0.9615], ["O", 0.3435, 0.5488, 0.7131], ["Zn", 0.8338, 0.3302, 0.946], ["Zn", 0.9685, 0.9973, 0.8873], ["Zn", 0.3376, 0.8408, 0.9372], ["O", 0.6874, 0.7139, 0.7272], ["Zn", 0.7683, 0.413, 0.8804], ["O", 0.3373, 0.6836, 0.9626], ["O", 0.3799, 0.4088, 0.8668], ["O", 0.8329, 0.1554, 0.9595], ["Zn", 0.8416, 0.9567, 0.7823], ["Zn", 0.34, 0.4964, 0.6297], ["O", 0.3078, 0.1437, 0.7506], ["O", 0.8663, 0.346, 0.9064], ["Zn", 0.1859, 0.5219, 0.9425], ["O", 0.1605, 0.3341, 0.6124], ["O", 0.4639, 0.3648, 0.7012], ["Hf", 0.8201, 0.9929, 0.6422], ["O", 0.111, 0.2736, 0.7136], ["Zn", 0.3433, 0.0113, 0.6332], ["Zn", 0.4487, 0.8445, 0.8399], ["Zn", 0.0493, 0.5337, 0.8908], ["O", 0.6907, 0.331, 0.6111], ["Zn", 0.4719, 0.1635, 0.9413], ["Zn", 0.6301, 0.7253, 0.8341], ["Zn", 0.3839, 0.7839, 0.74], ["Zn", 0.8851, 0.2042, 0.8912], ["O", 0.7313, 0.5434, 0.9009], ["O", 0.0602, 0.5206, 0.7072], ["Hf", 0.1514, 0.4508, 0.7346], ["O", 0.8304, 0.8167, 0.6525], ["O", 0.006, 0.505, 0.6125], ["Zn", 0.2089, 0.3399, 0.8891], ["Zn", 0.2546, 0.8135, 0.7918], ["Zn", 0.6037, 0.6521, 0.7725], ["Zn", 0.6805, 0.4254, 0.7682], ["Zn", 0.2461, 0.9432, 0.8826], ["Zn", 0.1797, 0.9957, 0.9458], ["O", 0.6661, 0.4934, 0.6556], ["Zn", 0.649, 0.984, 0.9478], ["O", 0.1843, 0.6141, 0.7598], ["O", 0.0535, 0.8863, 0.8819], ["O", 0.1734, 0.4836, 0.8707], ["O", 0.5015, 0.0176, 0.9617], ["O", 0.3284, 0.662, 0.6132], ["Zn", 0.8309, 0.8238, 0.9445], ["O", 0.4228, 0.2463, 0.8096], ["O", 0.8499, 0.346, 0.6563], ["Zn", 0.4964, 0.3133, 0.6639], ["O", 0.495, 0.6596, 0.6564], ["O", 0.6743, 0.8309, 0.6126], ["O", 0.308, 0.897, 0.7533], ["O", 0.3186, 0.3349, 0.6557], ["O", 0.9405, 0.5179, 0.858], ["Zn", 0.3761, 0.5909, 0.8814], ["Zn", 0.5252, 0.4001, 0.8869], ["O", 0.854, 0.5449, 0.7458], ["Hf", 0.6509, 0.6492, 0.637], ["O", 0.7055, 0.1911, 0.8288], ["Zn", 0.7651, 0.1925, 0.7458], ["Zn", 0.3505, 0.359, 0.9438], ["O", 0.0058, 0.9959, 0.96], ["Zn", 0.344, 0.3046, 0.7755], ["O", 0.4815, 0.3243, 0.9223], ["O", 0.956, 0.3465, 0.7555], ["Zn", 0.1881, 0.9566, 0.7364], ["O", 0.818, 0.042, 0.8709], ["O", 0.6084, 0.232, 0.7525], ["Zn", 0.3367, 0.586, 0.7921], ["O", 0.3148, 0.9942, 0.9195], ["Zn", 0.0051, 0.8283, 0.6339], ["O", 0.6443, 0.9864, 0.654], ["Zn", 0.4942, 0.6788, 0.9433], ["Zn", 0.4967, 0.8278, 0.6301], ["O", 0.2913, 0.6975, 0.8186], ["Zn", 0.9667, 0.9017, 0.6868], ["O", 0.0014, 0.4875, 0.9627], ["O", 0.9909, 0.0102, 0.6126], ["O", 0.3925, 0.9818, 0.8561], ["O", 0.7292, 0.0049, 0.7564], ["Zn", 0.4356, 0.0845, 0.769], ["Zn", 0.8777, 0.7003, 0.8106], ["Hf", 0.1633, 0.1617, 0.6363], ["O", 0.3195, 0.173, 0.9635], ["O", 0.478, 0.7333, 0.7676], ["O", 0.5243, 0.4505, 0.7574], ["O", 0.4979, 0.5706, 0.8097], ["Zn", 0.8354, 0.3876, 0.8276], ["O", 0.51, 0.8743, 0.7087], ["O", 0.6767, 0.833, 0.9634], ["Zn", 0.0151, 0.1693, 0.9458], ["Zn", 0.6907, 0.8896, 0.7206], ["Zn", 0.0985, 0.699, 0.6899], ["O", 0.8205, 0.1466, 0.6124], ["O", 0.6342, 0.8944, 0.8195], ["O", 0.672, 0.3336, 0.9607]]}, "definitions": "The barrier for holes is the channel's valence edge less the insulator's, and that for electrons is the insulator's conduction edge less the channel's. By our own rule, the glass's valence edge passes over one filled level for every 20 anions, which in oxides usually puts it 0.2 to 0.7 eV under the highest, and with nitrogen can put it further. Its conduction edge passes over up to as many empty levels that are spread over fewer than ten atoms.", "run_times": ["r²SCAN and HSE06 on the channel's crystal (4 atoms): 11 s on 16 vCPUs (Intel Xeon).", "melt, quench and vibrations of the glass with PET-MAD, 6 runs (134 atoms): 1,139 to 3,505 s each on 4 vCPUs (AMD EPYC, Intel Xeon).", "r²SCAN relaxation of the glass in the DFT code, 6 runs (134 atoms): 157 to 312 s each on 16 vCPUs (AMD EPYC, Intel Xeon).", "levels of the glass in the DFT code, once with HSE06 and twice with dielectric-dependent PBE0, 6 runs (134 atoms): 590 to 1,061 s each on 16 vCPUs (AMD EPYC, Intel Xeon).", "melt and quench of the insulator on the channel with PET-MAD, 10 runs (318 atoms): 1,080 to 5,037 s each on 16 vCPUs (AMD EPYC, Intel Xeon).", "r²SCAN relaxation of the stack in the DFT code, 10 runs (408 atoms): 407 to 1,133 s each on 16 vCPUs (AMD EPYC, Intel Xeon)."]}